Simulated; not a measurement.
{"formula": "C12H25Cl3CuN4", "space_group": "R3", "property": "electric field gradients and quadrupole couplings", "method": {"name": "r²SCAN+rVV10", "program": "dft", "known_error": "In our tests on 74 crystals, none a known magnet or with a U, 83 quadrupole couplings lay typically 10% from the measured ones, but small ones can be far off, and in four salts with nearly degenerate d orbitals Fe's Mössbauer splittings were mostly 1.6 to 3 times too large."}, "notes": ["The gradients are for atoms at rest. Vzz is the tensor's principal value of largest size. A coupling is the size of eQVzz/h, for the isotope's tabulated quadrupole moment Q (Stone, IAEA, INDC(NDS)-0833, 2021). A site's number counts its element's sites in the structure's order.", "The gradients are those of the magnetic state, whose order, uneven filling of the orbitals or slight distortion can give a site a gradient or an asymmetry that the structure's symmetry forbids. Where it makes a site's atoms differ, the largest is given. An NQR line leaves out the hyperfine field of that order, which would split it.", "Our tests had no ²H, and no ¹⁴N in a molecule. Where water or a CH₃, NH₃ or NH₄ group turns, a measured coupling is an average, and can be far smaller.", "The remaining notes are on the crystal's structure and ground state.", "r²SCAN binds monovalent Cu in halides too weakly against divalent Cu and the metal, by 0.3 to 0.5 eV for each Cu atom in our tests against measurement. So it makes the real CuCl, CuBr and CuI unstable, and halides with less Cu too stable.", "Without a U, the gap in r²SCAN+rVV10 of a compound with moments on an open d shell can be several times too narrow.", "r²SCAN+rVV10 can choose the wrong magnetic order, or give one to a crystal that really has none."], "caution": "The crystal's structure or ground state is in some doubt; see the notes after the results.", "structure": {"cell": {"a": 10.493, "c": 11.993}, "sites": [["N", "3a", 0, 0, 0], ["N", "3a", 0, 0, 0.2121], ["N", "3a", 0, 0, 0.4334], ["N", "3a", 0, 0, 0.6477], ["H", "3a", 0, 0, 0.3051], ["H", "9b", 0.039, 0.8219, 0.4348], ["H", "9b", 0.1013, 0.8748, 0.6217], ["H", "9b", 0.088, 0.8593, 0], ["H", "9b", 0.075, 0.2231, 0.1901], ["H", "9b", 0.1551, 0.7055, 0.8801], ["H", "9b", 0.1957, 0.7582, 0.3138], ["H", "9b", 0.2109, 0.7711, 0.6934], ["H", "9b", 0.1858, 0.4442, 0.1229], ["Cu", "3a", 0, 0, 0.8227], ["C", "9b", 0.0025, 0.8689, 0.0442], ["C", "9b", 0.0329, 0.886, 0.1702], ["C", "9b", 0.1347, 0.1301, 0.6033], ["C", "9b", 0.145, 0.1124, 0.4765], ["Cl", "9b", 0.003, 0.2271, 0.8246]], "relaxed_in": "r²SCAN+rVV10", "starting_structure": "a measured one from the Crystallography Open Database"}, "values": {"sites": {"N1": {"Vzz_1e21_V_per_m2": -6.43, "asymmetry": 0.0, "isotope": "14N", "quadrupole_coupling_size_MHz": 3.18, "highest_NQR_line_MHz": 2.38}, "N2": {"Vzz_1e21_V_per_m2": -4.38, "asymmetry": 0.0, "isotope": "14N", "quadrupole_coupling_size_MHz": 2.17, "highest_NQR_line_MHz": 1.63}, "N3": {"Vzz_1e21_V_per_m2": -8.58, "asymmetry": 0.0, "isotope": "14N", "quadrupole_coupling_size_MHz": 4.24, "highest_NQR_line_MHz": 3.18}, "N4": {"Vzz_1e21_V_per_m2": -5.82, "asymmetry": 0.0, "isotope": "14N", "quadrupole_coupling_size_MHz": 2.88, "highest_NQR_line_MHz": 2.16}, "H1": {"Vzz_1e21_V_per_m2": 0.71, "asymmetry": 0.0, "isotope": "2H", "quadrupole_coupling_size_MHz": 0.049, "highest_NQR_line_MHz": 0.037}, "H2": {"Vzz_1e21_V_per_m2": 2.66, "asymmetry": 0.06, "isotope": "2H", "quadrupole_coupling_size_MHz": 0.184, "highest_NQR_line_MHz": 0.141}, "H3": {"Vzz_1e21_V_per_m2": 2.68, "asymmetry": 0.06, "isotope": "2H", "quadrupole_coupling_size_MHz": 0.185, "highest_NQR_line_MHz": 0.142}, "H4": {"Vzz_1e21_V_per_m2": 2.69, "asymmetry": 0.04, "isotope": "2H", "quadrupole_coupling_size_MHz": 0.186, "highest_NQR_line_MHz": 0.141}, "H5": {"Vzz_1e21_V_per_m2": 2.59, "asymmetry": 0.08, "isotope": "2H", "quadrupole_coupling_size_MHz": 0.179, "highest_NQR_line_MHz": 0.138}, "H6": {"Vzz_1e21_V_per_m2": 2.66, "asymmetry": 0.07, "isotope": "2H", "quadrupole_coupling_size_MHz": 0.184, "highest_NQR_line_MHz": 0.141}, "H7": {"Vzz_1e21_V_per_m2": 2.69, "asymmetry": 0.04, "isotope": "2H", "quadrupole_coupling_size_MHz": 0.186, "highest_NQR_line_MHz": 0.142}, "H8": {"Vzz_1e21_V_per_m2": 2.66, "asymmetry": 0.05, "isotope": "2H", "quadrupole_coupling_size_MHz": 0.184, "highest_NQR_line_MHz": 0.14}, "H9": {"Vzz_1e21_V_per_m2": 2.62, "asymmetry": 0.07, "isotope": "2H", "quadrupole_coupling_size_MHz": 0.181, "highest_NQR_line_MHz": 0.139}, "Cu": {"Vzz_1e21_V_per_m2": 18.6, "asymmetry": 0.0, "Vzz_axis": "along c (towards a neighbouring N)", "isotope": "63Cu", "quadrupole_coupling_size_MHz": 98.9, "highest_NQR_line_MHz": 49.5}, "C1": {"Vzz_1e21_V_per_m2": 3.01, "asymmetry": 0.68}, "C2": {"Vzz_1e21_V_per_m2": 3.44, "asymmetry": 0.31}, "C3": {"Vzz_1e21_V_per_m2": 3.02, "asymmetry": 0.55}, "C4": {"Vzz_1e21_V_per_m2": 2.55, "asymmetry": 0.48}, "Cl": {"Vzz_1e21_V_per_m2": 9.68, "asymmetry": 0.21, "isotope": "35Cl", "quadrupole_coupling_size_MHz": 19.1, "highest_NQR_line_MHz": 9.63}}}, "ground_state": {"method": "r²SCAN+rVV10", "program": "dft", "energy_above_hull_meV_per_atom": 179, "magnetic_order": "ferromagnetic", "kind_of_order_is_decided_in_this_method": false}, "notes_on_the_results": {"notes": ["By Löwdin's projections, Cu's d orbitals hold 9.41 electrons, and dxy + dx²−y² − (dxz + dyz)/2 − dz² is +0.55, with z along the axis of Vzz. These counts move charge from anions to cations, so they compare only between sites with like neighbours, and to about 0.03 electron. A positive imbalance makes Vzz more positive, but uneven p orbitals, which aren't counted, often outweigh it.", "The remaining notes are on the crystal's structure and ground state.", "The magnetic order is undecided, since the lowest states are too close to rank with confidence. The spins lie 7.3 Å or more apart and hardly couple, so they would be paramagnetic at all but the lowest temperatures.", "The gap depends on the order: in r²SCAN+rVV10 and on the same k-points, another state, with opposed spins and no net moment, has a gap that is 0.06 eV wider."]}, "run_times": {"this_property": ["r²SCAN+rVV10 single point with electric field gradients (45 atoms, 128 k-points, spin-polarised): 44 s on 16 vCPUs (AMD EPYC).", "r²SCAN+rVV10 single point (45 atoms, 128 k-points, spin-polarised): 60 s on 16 vCPUs (AMD EPYC).", "Together these used 28 vCPU-minutes."]}}